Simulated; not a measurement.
{"formula": "ScIrF6", "space_group": "R-3", "property": "Mössbauer parameters", "of": {"nucleus": "193Ir"}, "method": {"name": "r²SCAN", "program": "dft", "known_error": "These runs use's own PAW data, which differ from the ground state's."}, "notes": ["Spin–orbit coupling is left out, which can move the gradients at and beside Ir. In our tests it moved some heavy elements' by next to nothing, and Bi's in Bi₂Se₃ by over half.", "The remaining notes are on the crystal's structure and ground state.", "In our tests on compounds of Rh, Ir, Pd, Pt or Au with oxygen or a halogen, the gap in r²SCAN was typically 30 to 50% narrower than HSE06's, which may itself be too wide.", "With spin–orbit coupling a gap in r²SCAN is usually too narrow, so it needn't be nearer the real one than the gap without."], "values": {"sites": {"Ir": {"isomer_shift_mm_per_s": -3.27, "quadrupole_splitting_mm_per_s": 0.11, "Vzz_1e21_V_per_m2": 0.72, "asymmetry": 0, "Vzz_axis": "along c"}}}, "structure": {"cell": {"a": 5.144, "c": 14.101}, "sites": [["Sc", "3a", 0, 0, 0], ["Ir", "3b", 0, 0, 0.5], ["F", "18f", 0.0029, 0.3694, 0.2502]], "relaxed_in": "r²SCAN", "starting_structure": "a calculated one from the Alexandria database"}, "ground_state": {"method": "r²SCAN", "program": "dft", "energy_above_hull_meV_per_atom": 20, "magnetic_order": "none"}, "notes_on_the_results": {"notes": ["The parameters are for atoms at rest. Velocities are for the γ ray of 73 keV. The splitting has the sign of eQVzz, for the ground level's tabulated quadrupole moment Q of +751 mb (Stone, IAEA, INDC(NDS)-0833, 2021).", "By Löwdin's projections in the DFT code, Ir's d orbitals hold 7.09 electrons, and dxy + dx²−y² − (dxz + dyz)/2 − dz² is +0.04, with z along the axis of Vzz. These counts move charge from anions to cations, so they compare only between sites with like neighbours, and to about 0.03 electron. A positive imbalance makes Vzz more positive, but uneven p orbitals, which aren't counted, often outweigh it.", "The isomer shift is against Ir metal, from the density at the nucleus by a straight line that is fitted to the measured shifts of 7 sites. So few sites make the known error itself unsure, and five of them are complex ions, which we calculated in salts of our own choice."]}, "run_times": {"this_property": ["r²SCAN single point with electric field gradients (8 atoms, 7×7×7 k-mesh): 9 s on 4 vCPUs (Intel Xeon).", "r²SCAN single point (8 atoms, 7×7×7 k-mesh): 8 s on 4 vCPUs (AMD EPYC).", "Together these used 68 vCPU-seconds."]}}